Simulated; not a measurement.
{"formula": "K3FeNp2O9", "space_group": "P-3m1", "property": "effective masses", "method": {"name": "r²SCAN without spin–orbit coupling or phonons, as the bare bands' conductivity masses, averaged over each edge's carriers at 300 K", "program": "The DFT code and BoltzTraP2 26.3.1"}, "notes": ["A carrier's mass is the harmonic mean over directions.", "The distance to the next band is the least at one k-point, among the states within 0.1 eV of the edge.", "The moments are held in their order, which a real crystal may have lost at 300 K. Another order, even of nearly the same energy, can halve or double a heavy mass.", "Values are capped at 50 mₑ. A heavier mass is only rough, and the interpolation's noise can make it far too light.", "In reality an actinide's 5f bands are much changed by spin–orbit coupling and by correlation, which are left out, so the figures for any edge that is made of them are only a rough guide.", "The remaining notes are on the crystal's structure and ground state.", "A partly filled 5f shell has several states in r²SCAN, and a calculation can end in one that is up to 0.1 eV per atom above the lowest, with another gap and another ranking of the magnetic orders.", "The ground state's moments on neptunium are the spins alone, without the orbital moments that spin–orbit coupling brings. The real moments on neptunium, and their order, may be quite different, or they may vanish.", "r²SCAN puts the filled 5f levels of neptunium too high and the empty ones too low, so the real gap may be much wider than r²SCAN's, as it was by 1.5 to 2 eV in our tests of three dioxides.", "With spin–orbit coupling a gap in r²SCAN is usually too narrow, so it needn't be nearer the real one than the gap without.", "r²SCAN can choose the wrong magnetic order, or give one to a crystal that really has none."], "caution": "Some of these results are doubtful; see the notes after them.", "values": {"electron_mass_mₑ": 13, "electron_masses_by_direction_mₑ": {"in the ab plane": 8.7, "along c": "over 50"}, "electron_density_of_states_mass_mₑ": 15, "effective_density_of_conduction_states_at_300_K_per_cm3": 1.5e+21, "distance_to_the_next_conduction_band_of_its_spin_eV": 0.0, "hole_mass_mₑ": 25, "hole_masses_by_direction_mₑ": {"in the ab plane": 17, "along c": "over 50"}, "hole_density_of_states_mass_mₑ": 20, "effective_density_of_valence_states_at_300_K_per_cm3": 2.3e+21, "distance_to_the_next_valence_band_of_its_spin_eV": 0.0}, "structure": {"cell": {"a": 5.808, "c": 7.143}, "sites": [["K", "1a", 0, 0, 0], ["K", "2d", "1/3", "2/3", 0.3388], ["Fe", "1b", 0, 0, 0.5], ["Np", "2d", "1/3", "2/3", 0.8194], ["O", "3e", 0.5, 0, 0], ["O", "6i", 0.1655, 0.8345, 0.6633]], "relaxed_in": "r²SCAN", "starting_structure": "a calculated one from the Alexandria database"}, "ground_state": {"method": "r²SCAN", "program": "dft", "energy_above_hull_meV_per_atom": 31, "magnetic_order": "antiferromagnetic"}, "notes_on_the_results": {"notes": ["Electrons: 8.68 mₑ in the ab plane and 770 along c, with a harmonic mean of 12.9. Their density-of-states mass, with all bands and valleys, is 15.2 mₑ. Two bands of one spin meet at the edge, to within 5 meV.", "Holes: 17.4 mₑ in the ab plane and 250 along c, with a harmonic mean of 25.2. Their density-of-states mass, with all bands and valleys, is 20.2 mₑ. Two bands of one spin meet at the edge, to within 5 meV.", "The gap of these bands, 1.76 eV, is well under HSE06's, 3.25, so their edges may be other states than the real ones, or have other shapes.", "The magnetic cell is twice as large as the crystal's primitive cell. That folds the bands, so the next band can be the same one, brought from another wavevector.", "The interpolation failed our checks on a uniform k-mesh of 144 points, so these masses are from one of 400, with any finer points near the band edges.", "A check of the slopes at some points suggests that the interpolation makes the holes about 11% too heavy."], "on_the_method": {"known_error": "We have no test on magnets or on bands as narrow as its electrons' and holes', whose masses depend strongly on the functional, and whose real carriers often hop as small polarons."}}, "run_times": {"this_property": ["r²SCAN single point with band energies, 10 runs (30 atoms, 144 k-points, spin-polarised): from 41 s (bands at 19 k-points) to 5.0 min (bands at 320 k-points) on 16 vCPUs, summing to 26 min.", "BoltzTraP2, band interpolation and Boltzmann transport, 2 runs (30 atoms, 28 bands): 6 s (231 irreducible k-points) and 17 s (407 irreducible k-points) on 4 vCPUs (AMD EPYC).", "Together these used 7.1 vCPU-hours."]}}